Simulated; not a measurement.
{"formula": "Nd2HfS5", "space_group": "Pnma", "property": "lattice thermal conductivity", "of": {"temperature_K": 600}, "method": {"name": "the phonons' Boltzmann equation with three-phonon, four-phonon and isotope scattering, and wave-like tunnelling between branches, on forces from r²SCAN", "program": "Our DFT code, phono3py 4.13 and FourPhonon 1.3, with our own scripts for the force constants", "known_error": "In our test of r²SCAN near 300 K on 7 crystals with such strongly damped phonons, it was typically a factor of 1.4 from the measured value, and mostly too low."}, "notes": ["The crystal is taken as perfectly ordered, and any mixing of its elements on one kind of site, as in a solid solution, would usually lower the conductivity, and greatly if their masses differ widely.", "The conductivity is a mean over directions, for the perfect lattice as it is at 0 K, whether or not that survives to this temperature.", "The force constants were fitted to the forces in 46 randomly displaced supercells, with Born charges found by perturbation theory in our DFT code with r²SCAN.", "The strongest bonds set the cubic forces' share, which says little of a loosely held atom.", "The carriers' medians are weighted by the heat that each mode carries, and that of the free path needn't be the product of the other two. These medians follow whichever modes still carry the heat, so more scattering can raise them.", "Branches are counted from the lowest at each wavevector.", "The phonons' mesh has 175 wavevectors, and a listed mode's share of the heat is that of all its equivalent wavevectors together. The modes nearest Γ also stand for the longer waves that the mesh misses, so their shares, and those of the lowest frequencies, depend on the mesh.", "Tunnelling between branches is in the conductivity, and is left out of the shares of the heat and of the medians.", "The 4f levels of Nd, which scatter phonons and hold heat in a real crystal, are left out.", "Wavevectors q are in the reciprocal axes of the conventional cell.", "Our tests of these vibrations against measurement had no crystal with a partly filled 4f shell in the core.", "The values leave out spin–orbit coupling.", "The remaining notes are on the crystal's structure and ground state.", "Nd is calculated as trivalent, with its 4f electrons held in the core, so their moment and levels are left out. Its PAW file is pslibrary's, regenerated with an added f projector that was set by agreement with VASP.", "The gap in r²SCAN is typically 20 to 30% too narrow, by our tests.", "The ground state's values with spin–orbit coupling are our DFT code's without it, plus the changes that VASP finds in r²SCAN, since our DFT code can't add it with our PAW files that hold 4f electrons in the core."], "caution": "Some of these results are doubtful; see the notes after them.", "values": {"conductivity_W_per_m_K": 1.6, "conductivity_by_axis_W_per_m_K": {"a": 1.2, "b": 1.9, "c": 1.6}, "isotopically_pure_conductivity_W_per_m_K": 1.6, "conductivity_in_100_nm_grains_W_per_m_K": 1.3, "conductivity_by_axis_within_one_100_nm_grain_W_per_m_K": {"a": 1.0, "b": 1.6, "c": 1.4}, "frequency_below_which_heat_is_carried_in_100_nm_grains_cm-1": {"50%": 51, "90%": 128}, "percent_of_heat_by_the_lowest_three_branches_in_100_nm_grains": 62, "lattice_thermal_diffusivity_mm2_per_s": 0.84, "isochoric_heat_capacity_MJ_per_m3_K": 1.89, "heat_carriers": {"median_free_path_nm": 18, "median_speed_km_per_s": 2.4, "median_lifetime_ps": 6.8, "percent_of_heat_capacity_that_carries_half_the_heat": 0.6}, "frequency_below_which_heat_is_carried_cm-1": {"50%": 45, "90%": 114}, "percent_of_heat_by_frequency_cm-1": {"0 to 20": 6, "20 to 40": 34, "40 to 60": 30, "60 to 80": 9, "80 to 100": 6, "100 to 120": 5, "120 to 140": 2, "140 to 160": 2, "over 160": 4}, "percent_of_heat_by_branch": {"1": 26, "2": 20, "3": 23, "4": 2, "5": 3, "6": 1, "7 to 96": 24}, "modes_that_carry_the_most_heat": [{"branch": 3, "at": "q = (0, 1/5, 0)", "equivalent_wavevectors": 2, "frequency_cm-1": 43, "speed_km_per_s": 4.8, "lifetime_ps": 16, "percent_of_heat": 4.8}, {"branch": 3, "at": "q = (1/5, 1/5, 0)", "equivalent_wavevectors": 4, "frequency_cm-1": 52, "speed_km_per_s": 4.5, "lifetime_ps": 8.5, "percent_of_heat": 3.2}, {"branch": 3, "at": "q = (0, 0, 1/7)", "equivalent_wavevectors": 2, "frequency_cm-1": 31, "speed_km_per_s": 4.6, "lifetime_ps": 16, "percent_of_heat": 3.1}, {"branch": 3, "at": "q = (1/5, 0, 0)", "equivalent_wavevectors": 2, "frequency_cm-1": 24, "speed_km_per_s": 3.8, "lifetime_ps": 25, "percent_of_heat": 2.8}, {"branch": 3, "at": "q = (1/5, 0, 1/7)", "equivalent_wavevectors": 4, "frequency_cm-1": 37, "speed_km_per_s": 3.8, "lifetime_ps": 12, "percent_of_heat": 2.7}, {"branch": 3, "at": "q = (0, 1/5, 1/7)", "equivalent_wavevectors": 4, "frequency_cm-1": 55, "speed_km_per_s": 4.7, "lifetime_ps": 6.4, "percent_of_heat": 2.7}, {"branch": 1, "at": "q = (1/5, 1/5, 1/7)", "equivalent_wavevectors": 8, "frequency_cm-1": 28, "speed_km_per_s": 2.3, "lifetime_ps": 14, "percent_of_heat": 2.4}, {"branch": 1, "at": "q = (1/5, 0, 0)", "equivalent_wavevectors": 2, "frequency_cm-1": 14, "speed_km_per_s": 2.4, "lifetime_ps": 48, "percent_of_heat": 2.2}], "heat_capacity_weighted_anharmonic_linewidth_percent_of_frequency": 4.0, "cubic_forces_at_classical_thermal_displacements_percent_of_harmonic": 22, "four_phonon_percent_of_heat_carrying_phonons_scattering": 6, "tunnelling_percent_of_conductivity": 21}, "structure": {"cell": {"a": 11.616, "b": 7.995, "c": 7.384}, "sites": [["Nd", "8d", 0.1756, 0.001, 0.0371], ["Hf", "4c", 0.4929, 0.25, 0.0725], ["S", "4c", 0.2053, 0.25, 0.3244], ["S", "4c", 0.3161, 0.25, 0.8457], ["S", "4c", 0.4951, 0.25, 0.4417], ["S", "8d", 0.0839, 0.0345, 0.6658]], "relaxed_in": "r²SCAN", "starting_structure": "a calculated one from the Materials Project"}, "ground_state": {"method": "r²SCAN", "program": "our DFT code", "energy_above_hull_meV_per_atom": 0, "magnetic_order_without_4f_moments": "none"}, "notes_on_the_results": {"notes": ["The conductivity would be 5% higher without four-phonon scattering, and unchanged in the relaxation-time approximation.", "Our own correction for the longest sound waves, which phono3py's mesh samples poorly, gives 14% of the conductivity.", "The grains' walls are taken to scatter every phonon. The conductivity in grains includes 0.33 W/(m K) of tunnelling, which was calculated again with the walls' scattering added to the modes' widths. The values by axis within one grain include tunnelling.", "Tunnelling isn't calculated again for the mean values without four-phonon scattering and with one isotope of each element, but is held at 0.33 W/(m K).", "By the fitted force constants, the lowest optical mode at Γ is 57 cm⁻¹, moving the atoms mostly along c, with 83% of its kinetic energy on Nd and 15% on S; and the lowest mode of the waves that double the cell, at q = (1/2, 0, 0), is 33 cm⁻¹, moving the atoms mostly along c, with 55% of its kinetic energy on Nd, 23% on Hf and 22% on S. Under 40 cm⁻¹ the fit can be off by tens of cm⁻¹, and can hide a weak instability. A mode can be low because its atoms are heavy, so these shares needn't show which atom is held most loosely.", "At 600 K its phonons are strongly damped. Heat then also shifts their frequencies, which is left out, and can change the value by a third or more.", "A separate calculation of its harmonic spectrum, by frozen waves, found no imaginary mode at its own wavevectors."]}, "run_times": {"this_property": ["Drawing of randomly displaced supercells: 2 s on 4 vCPUs (AMD EPYC).", "Our DFT code, r²SCAN single point, 50 runs: from 21 s (96 atoms, 4 k-points) to 2.0 min (160 atoms, 2×2×2 k-mesh) on 16 vCPUs, summing to 35 min.", "Our DFT code, r²SCAN DFPT permittivity and Born charges with their ground state (32 atoms, 36 k-points, 144-point k-mesh for the field's response in a reduced basis): 12 min on 16 vCPUs (AMD EPYC).", "phono3py and FourPhonon, phonon Boltzmann transport with three-phonon scattering and randomly sampled four-phonon processes, after a fit of force constants to given forces (32 atoms, 175 three-phonon q-points): 8.2 min on 16 vCPUs (AMD EPYC).", "Together these used 15 vCPU-hours."]}}